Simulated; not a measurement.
{"material": "amorphous Al₁O₀.₃₃N₀.₇₈ on monolayer WS₂", "family": "amorphous insulators on monolayer channels", "design": {"channel": "WS2", "host": "Al", "guest": null, "share": 0.4, "nitrogen": 0.7}, "what": "one periodic stack of amorphous Al₁O₀.₃₃N₀.₇₈ and monolayer WS₂, with two interfaces", "formula": "Al72W12H8N58O25S24", "method": "A stack is periodic, with one perfect trigonal prismatic sheet of 12 formula units between the two faces of a film of the insulator. The film was melted and quenched alone by the learned potential PET-MAD, with every mass set to 25 u, and four hydrogens on each face, which extra anions balance (two H₂O in an oxide). Restraints kept it within 21 Å, the anions apart, and each hydrogen on an anion near its face. That potential, with D3's dispersion, laid the sheet on the film and set the stack's height. Then r²SCAN+rVV10 relaxed its atoms for up to about eight steps at Γ, and r²SCAN at one other k-point lined up the sheet and the film's middle by the potentials at their atoms. The insulator's edges are medians over 6 cells of the glass alone, which PET-MAD quenched and r²SCAN relaxed. They are from PBE0 with 1/ε∞ of exact exchange, in one snapshot of PET-MAD's zero-point and 300 K vibrations. The sheet is cut from the 2H crystal, as r²SCAN+rVV10 relaxes that. Its edges are the free sheet's in HSE06, each moved as spin–orbit coupling moves r²SCAN's. The code is our DFT code, but for the crystal, the spin–orbit shifts and the glass's ε∞, which are VASP's.", "check_against_measurements": {"summary": "This method failed its check, against 20 barriers for holes by photoemission on MoS₂ and WS₂ of one or more layers. A change of insulator was 1.31 eV off (root mean square), where 0.5 was allowed and predicting no change gives 1.28. The values were 1.0 eV off, and the worst, one each of TiO₂ and ZnO, 2.5 eV. Three changes of channel on silica were 0.95 eV off, against 0.57. Six conduction edges by internal photoemission were from 0.4 eV too low to 1.4 eV too high. These figures are from before hydrogen was tethered to the anions in the melt. The channel's gap, which the barrier for electrons subtracts, is unchecked, as are the density, the permittivity and the bonds.", "properties": {}}, "caveats": ["The barriers rest on the dipoles of the film's faces, which the potential and the assumed amount of hydrogen set, and the standard errors leave that out. The potential feels no long-range field, and nothing keeps a film unpolarised. So a stack's barriers are for the film's middle, between faces whose own can differ by 2 eV. An insulator that is grown on a sheet may meet it quite differently, and its screening of the sheet's gap isn't included.", "A stack has a gap if r²SCAN gives it over 0.3 eV at its one k-point. The others are averaged in, and the mean is unsound if they are the majority.", "By our own rule, a cell is partly crystallised if its cations' strongest Bragg peak is over half a perfect crystal's. Glassy ones have 0.15 to 0.4 of it, and some lie between.", "The hybrid's gaps of these glasses can miss those of real films by about 2 eV either way. Silica's is 9.9 eV against a measured 8.9 (Afanas'ev and Stesmans, 2000).", "The quick quench leaves defects in some films, such as molecules of water, or silicon with under four anions."], "this_stack": {"electron_barrier_ev": 0.942, "hole_barrier_ev": 1.331, "r2scan_gap_at_one_k_point_ev": 1.909}, "mean_of_all_stacks": {"electron_barrier_ev": 1.183, "hole_barrier_ev": 1.091, "percent_with_a_gap": 100.0}, "partly_crystallised": false, "strongest_bragg_peak_of_the_cations": 0.251, "closest_pair_across_without_hydrogen": {"atoms": "S–O", "angstrom": 2.73}, "hydrogens_on_no_anion": 0, "quench_ps": 14.4, "structure_from_learned_potential": {"lattice_angstrom": [[10.97, 0.0, 0.0], [-5.485, 9.5, 0.0], [0.0, 0.0, 25.674]], "sites_fractional": [["W", 0.1689, 0.6732, 0.0604], ["S", 0.8353, 0.3386, 0.0004], ["S", 0.8365, 0.3394, 0.1221], ["W", 0.3351, 0.0063, 0.0608], ["S", 0.0017, 0.6719, 0.0003], ["S", 0.0018, 0.6716, 0.1216], ["W", 0.1688, 0.1725, 0.0613], ["S", 0.8354, 0.8383, 0.0003], ["S", 0.8353, 0.8393, 0.1221], ["W", 0.3369, 0.506, 0.0613], ["S", 0.003, 0.1724, 0.0001], ["S", 0.0024, 0.1725, 0.1223], ["W", 0.5029, 0.8397, 0.0605], ["S", 0.1703, 0.5056, 0.0006], ["S", 0.1694, 0.5074, 0.1204], ["W", 0.5014, 0.339, 0.0619], ["S", 0.1684, 0.0058, 0.0002], ["S", 0.1689, 0.0058, 0.1221], ["W", 0.6689, 0.6719, 0.0615], ["S", 0.3358, 0.3396, 0.0009], ["S", 0.3345, 0.3391, 0.1226], ["W", 0.8352, 0.0058, 0.0612], ["S", 0.5028, 0.6717, 0.0], ["S", 0.5031, 0.6734, 0.1216], ["W", 0.669, 0.1721, 0.0614], ["S", 0.3358, 0.8401, 0.9995], ["S", 0.3351, 0.8403, 0.1206], ["W", 0.8354, 0.5048, 0.0612], ["S", 0.5024, 0.1738, 0.0007], ["S", 0.5015, 0.1719, 0.1224], ["W", 0.0021, 0.8388, 0.0612], ["S", 0.6677, 0.5044, 0.001], ["S", 0.6691, 0.505, 0.1226], ["W", 0.0017, 0.3382, 0.061], ["S", 0.6697, 0.007, 0.9998], ["S", 0.6682, 0.0054, 0.1221], ["Al", 0.3932, 0.9867, 0.7452], ["N", 0.4255, 0.254, 0.404], ["O", 0.2337, 0.7129, 0.3269], ["N", 0.4098, 0.7419, 0.5128], ["O", 0.7431, 0.6214, 0.2548], ["Al", 0.195, 0.4713, 0.3828], ["Al", 0.8931, 0.2573, 0.6505], ["O", 0.0689, 0.735, 0.4278], ["Al", 0.215, 0.8126, 0.4759], ["O", 0.2181, 0.9305, 0.7633], ["N", 0.5864, 0.4545, 0.8609], ["Al", 0.5147, 0.6182, 0.7312], ["Al", 0.8917, 0.1574, 0.7778], ["Al", 0.5665, 0.8382, 0.5547], ["Al", 0.1201, 0.2728, 0.4868], ["N", 0.9768, 0.9294, 0.2478], ["Al", 0.2487, 0.4741, 0.6426], ["N", 0.6135, 0.2036, 0.8722], ["N", 0.8305, 0.3753, 0.687], ["Al", 0.0361, 0.4835, 0.4757], ["Al", 0.1648, 0.0373, 0.4941], ["N", 0.5478, 0.4775, 0.7572], ["O", 0.3607, 0.4591, 0.5974], ["N", 0.8268, 0.7998, 0.4284], ["Al", 0.5044, 0.909, 0.4677], ["Al", 0.7767, 0.475, 0.6433], ["Al", 0.4183, 0.7763, 0.81], ["Al", 0.487, 0.1075, 0.529], ["Al", 0.642, 0.0925, 0.8295], ["Al", 0.0034, 0.8436, 0.4072], ["N", 0.6121, 0.0332, 0.5235], ["Al", 0.7788, 0.7459, 0.3538], ["O", 0.0034, 0.8756, 0.7059], ["O", 0.1584, 0.3093, 0.4167], ["Al", 0.579, 0.3931, 0.3688], ["N", 0.8519, 0.32, 0.4778], ["N", 0.1319, 0.0267, 0.4207], ["N", 0.0592, 0.1617, 0.3123], ["N", 0.0748, 0.6458, 0.7237], ["N", 0.4101, 0.7609, 0.2329], ["N", 0.2688, 0.385, 0.8209], ["N", 0.5775, 0.3167, 0.3054], ["O", 0.3148, 0.2011, 0.9031], ["O", 0.9361, 0.0594, 0.7335], ["N", 0.2269, 0.206, 0.7236], ["Al", 0.8826, 0.0199, 0.2808], ["Al", 0.414, 0.1617, 0.281], ["Al", 0.9549, 0.6884, 0.5507], ["N", 0.5186, 0.6897, 0.8051], ["N", 0.096, 0.6513, 0.5185], ["N", 0.5204, 0.8753, 0.6171], ["Al", 0.9042, 0.9513, 0.5633], ["Al", 0.7062, 0.8296, 0.7927], ["Al", 0.735, 0.3878, 0.8652], ["Al", 0.7236, 0.5608, 0.7991], ["N", 0.0697, 0.7697, 0.8539], ["N", 0.4876, 0.1664, 0.7128], ["N", 0.7506, 0.4773, 0.4129], ["Al", 0.6887, 0.2218, 0.2959], ["Al", 0.069, 0.1443, 0.3839], ["N", 0.2532, 0.9992, 0.3193], ["Al", 0.3031, 0.295, 0.5735], ["O", 0.7395, 0.1875, 0.7733], ["N", 0.3965, 0.8346, 0.7108], ["Al", 0.9395, 0.5795, 0.3881], ["N", 0.1841, 0.4596, 0.5035], ["O", 0.5223, 0.0735, 0.2675], ["N", 0.8098, 0.7508, 0.8106], ["Al", 0.7374, 0.4047, 0.4812], ["N", 0.76, 0.0087, 0.8266], ["Al", 0.8646, 0.2656, 0.4042], ["Al", 0.6345, 0.0738, 0.6069], ["O", 0.9014, 0.1067, 0.4104], ["Al", 0.1101, 0.0249, 0.7545], ["Al", 0.9915, 0.5009, 0.2442], ["N", 0.3533, 0.6289, 0.4093], ["N", 0.9341, 0.0969, 0.5117], ["O", 0.5958, 0.3884, 0.6342], ["N", 0.2689, 0.1519, 0.6178], ["N", 0.3644, 0.9132, 0.4244], ["Al", 0.6571, 0.6244, 0.5352], ["N", 0.1352, 0.4535, 0.2422], ["N", 0.5233, 0.8306, 0.3351], ["N", 0.0312, 0.353, 0.7716], ["O", 0.5565, 0.2787, 0.5019], ["Al", 0.4628, 0.4985, 0.8225], ["N", 0.9525, 0.7408, 0.3408], ["O", 0.2446, 0.6264, 0.6158], ["O", 0.7336, 0.0145, 0.2547], ["N", 0.3044, 0.494, 0.3202], ["N", 0.5192, 0.5273, 0.4822], ["Al", 0.1962, 0.3536, 0.7462], ["Al", 0.9373, 0.4576, 0.7486], ["Al", 0.5885, 0.899, 0.6848], ["Al", 0.6922, 0.9777, 0.366], ["N", 0.0563, 0.6904, 0.2487], ["N", 0.0198, 0.4617, 0.3972], ["Al", 0.04, 0.7476, 0.6722], ["Al", 0.3134, 0.064, 0.3911], ["O", 0.6506, 0.9192, 0.4341], ["Al", 0.2145, 0.3302, 0.279], ["N", 0.0705, 0.0452, 0.8238], ["Al", 0.3803, 0.5827, 0.4746], ["Al", 0.6996, 0.4491, 0.2616], ["N", 0.7169, 0.8112, 0.5476], ["N", 0.85, 0.4923, 0.8067], ["O", 0.2084, 0.858, 0.6342], ["Al", 0.4704, 0.6284, 0.3549], ["O", 0.4749, 0.9573, 0.8047], ["N", 0.8125, 0.3754, 0.2542], ["Al", 0.2302, 0.2015, 0.8451], ["N", 0.9108, 0.6465, 0.6217], ["Al", 0.3395, 0.8062, 0.6396], ["Al", 0.8111, 0.1719, 0.5216], ["Al", 0.1197, 0.1611, 0.6589], ["Al", 0.2323, 0.618, 0.5462], ["N", 0.0364, 0.8993, 0.5451], ["O", 0.8008, 0.9089, 0.3352], ["Al", 0.6784, 0.2115, 0.713], ["Al", 0.5528, 0.9254, 0.2703], ["N", 0.2597, 0.2334, 0.5072], ["N", 0.3202, 0.5317, 0.7102], ["N", 0.0816, 0.3064, 0.651], ["N", 0.7124, 0.0907, 0.674], ["N", 0.0751, 0.4881, 0.8865], ["Al", 0.3676, 0.7893, 0.3761], ["Al", 0.2496, 0.649, 0.7301], ["N", 0.7841, 0.574, 0.5159], ["Al", 0.9207, 0.7383, 0.26], ["N", 0.2963, 0.9824, 0.5192], ["Al", 0.145, 0.8019, 0.3069], ["Al", 0.6927, 0.6071, 0.4378], ["Al", 0.4582, 0.2148, 0.644], ["Al", 0.9719, 0.8641, 0.8414], ["O", 0.5027, 0.1223, 0.5987], ["Al", 0.4326, 0.3238, 0.4688], ["Al", 0.131, 0.7506, 0.7867], ["Al", 0.1482, 0.0683, 0.281], ["N", 0.6088, 0.5869, 0.3675], ["O", 0.8333, 0.5092, 0.9122], ["O", 0.9446, 0.0074, 0.6315], ["Al", 0.2737, 0.6144, 0.2776], ["Al", 0.1529, 0.4654, 0.8294], ["Al", 0.469, 0.2395, 0.8714], ["Al", 0.8223, 0.9558, 0.457], ["Al", 0.9806, 0.58, 0.8736], ["O", 0.8099, 0.2204, 0.5873], ["O", 0.382, 0.2041, 0.8095], ["N", 0.2965, 0.2259, 0.2542], ["N", 0.6726, 0.8035, 0.7143], ["Al", 0.4222, 0.2786, 0.7472], ["N", 0.7337, 0.1616, 0.3552], ["N", 0.2346, 0.6593, 0.8033], ["Al", 0.863, 0.9118, 0.6912], ["Al", 0.2051, 0.9718, 0.5849], ["H", 0.357, 0.7863, 0.2061], ["H", 0.1537, 0.457, 0.2028], ["H", 0.9865, 0.9443, 0.2083], ["H", 0.4593, 0.7225, 0.2097], ["H", 0.0287, 0.4141, 0.9144], ["H", 0.6205, 0.5084, 0.8954], ["H", 0.1605, 0.8322, 0.8739], ["H", 0.807, 0.0031, 0.86]]}, "structure_after_r2scan": {"lattice_angstrom": [[10.97, 0.0, 0.0], [-5.485, 9.5, 0.0], [0.0, 0.0, 25.674]], "sites_fractional": [["W", 0.2529, 0.7659, 0.0622], ["S", 0.9199, 0.4313, 0.0036], ["S", 0.9219, 0.434, 0.1252], ["W", 0.4191, 0.0995, 0.0634], ["S", 0.0855, 0.7646, 0.0011], ["S", 0.0876, 0.767, 0.1237], ["W", 0.2534, 0.2644, 0.0629], ["S", 0.9193, 0.9321, 0.0013], ["S", 0.9195, 0.9332, 0.1227], ["W", 0.4205, 0.5991, 0.0626], ["S", 0.0875, 0.2658, 0.0014], ["S", 0.0863, 0.2634, 0.1239], ["W", 0.587, 0.933, 0.0627], ["S", 0.253, 0.5982, 0.0015], ["S", 0.2536, 0.5995, 0.1228], ["W", 0.5866, 0.433, 0.0636], ["S", 0.2528, 0.0976, 0.0023], ["S", 0.2521, 0.0979, 0.1246], ["W", 0.7524, 0.7653, 0.0628], ["S", 0.4201, 0.4316, 0.0017], ["S", 0.419, 0.4323, 0.1244], ["W", 0.9192, 0.0998, 0.0624], ["S", 0.5866, 0.766, 0.0013], ["S", 0.5868, 0.7661, 0.1238], ["W", 0.7529, 0.2658, 0.0641], ["S", 0.4201, 0.9337, 0.0015], ["S", 0.4197, 0.9324, 0.1237], ["W", 0.92, 0.5994, 0.0632], ["S", 0.5868, 0.2668, 0.0027], ["S", 0.5856, 0.2661, 0.1251], ["W", 0.087, 0.9323, 0.0626], ["S", 0.7529, 0.5993, 0.0023], ["S", 0.754, 0.6003, 0.1244], ["W", 0.087, 0.4316, 0.0632], ["S", 0.7527, 0.1009, 0.0016], ["S", 0.7532, 0.0986, 0.1244], ["Al", 0.3746, 0.9664, 0.7449], ["N", 0.4067, 0.2317, 0.4043], ["O", 0.2122, 0.6906, 0.3263], ["N", 0.3896, 0.7199, 0.5122], ["O", 0.7198, 0.595, 0.2536], ["Al", 0.1747, 0.4497, 0.3818], ["Al", 0.8754, 0.237, 0.6491], ["O", 0.0506, 0.7142, 0.4267], ["Al", 0.1953, 0.7912, 0.4754], ["O", 0.2, 0.9104, 0.7631], ["N", 0.5745, 0.4391, 0.8601], ["Al", 0.4981, 0.5991, 0.7308], ["Al", 0.8744, 0.1387, 0.777], ["Al", 0.5458, 0.815, 0.5547], ["Al", 0.0995, 0.2513, 0.4864], ["N", 0.9562, 0.9045, 0.2498], ["Al", 0.2326, 0.4552, 0.6416], ["N", 0.5966, 0.1862, 0.8721], ["N", 0.8131, 0.3557, 0.6863], ["Al", 0.0161, 0.4621, 0.4749], ["Al", 0.1441, 0.0156, 0.4936], ["N", 0.5322, 0.4587, 0.7569], ["O", 0.347, 0.4404, 0.5973], ["N", 0.8087, 0.7786, 0.4287], ["Al", 0.4853, 0.8861, 0.4673], ["Al", 0.758, 0.4551, 0.6427], ["Al", 0.4017, 0.7569, 0.8088], ["Al", 0.4671, 0.0856, 0.5286], ["Al", 0.6248, 0.0747, 0.8289], ["Al", 0.9845, 0.8222, 0.4065], ["N", 0.5917, 0.0107, 0.5232], ["Al", 0.7574, 0.7248, 0.3554], ["O", 0.9867, 0.8565, 0.7053], ["O", 0.1411, 0.2899, 0.4163], ["Al", 0.559, 0.3723, 0.369], ["N", 0.8325, 0.2982, 0.4771], ["N", 0.1127, 0.0062, 0.42], ["N", 0.039, 0.1405, 0.3117], ["N", 0.0571, 0.6258, 0.7232], ["N", 0.3883, 0.74, 0.2329], ["N", 0.2533, 0.3677, 0.8196], ["N", 0.5566, 0.294, 0.3056], ["O", 0.3045, 0.1982, 0.9026], ["O", 0.9205, 0.0401, 0.7336], ["N", 0.2104, 0.1877, 0.7229], ["Al", 0.8616, 0.9959, 0.2813], ["Al", 0.3933, 0.139, 0.2806], ["Al", 0.9343, 0.6677, 0.5499], ["N", 0.5028, 0.6708, 0.8043], ["N", 0.0757, 0.6303, 0.5178], ["N", 0.5016, 0.8557, 0.6168], ["Al", 0.8817, 0.9266, 0.5633], ["Al", 0.6907, 0.8113, 0.7921], ["Al", 0.7199, 0.3702, 0.8656], ["Al", 0.7093, 0.543, 0.7988], ["N", 0.0534, 0.7501, 0.8542], ["N", 0.4693, 0.1459, 0.7121], ["N", 0.7312, 0.4557, 0.4129], ["Al", 0.6674, 0.1994, 0.2958], ["Al", 0.0515, 0.1252, 0.3833], ["N", 0.2332, 0.9767, 0.319], ["Al", 0.2828, 0.2754, 0.5732], ["O", 0.7217, 0.1692, 0.7726], ["N", 0.3786, 0.8146, 0.7103], ["Al", 0.919, 0.5577, 0.3874], ["N", 0.1641, 0.4384, 0.5032], ["O", 0.5015, 0.0507, 0.2673], ["N", 0.7956, 0.7331, 0.8098], ["Al", 0.7175, 0.3823, 0.481], ["N", 0.7437, 0.9914, 0.8259], ["Al", 0.844, 0.244, 0.4034], ["Al", 0.6159, 0.0527, 0.606], ["O", 0.8848, 0.0892, 0.4101], ["Al", 0.0924, 0.0067, 0.7542], ["Al", 0.9681, 0.4761, 0.2389], ["N", 0.3326, 0.6072, 0.4086], ["N", 0.9118, 0.0723, 0.5115], ["O", 0.5769, 0.3681, 0.6337], ["N", 0.25, 0.131, 0.6171], ["N", 0.3456, 0.8917, 0.4243], ["Al", 0.6332, 0.5984, 0.5368], ["N", 0.1154, 0.4318, 0.239], ["N", 0.5023, 0.8082, 0.3348], ["N", 0.0146, 0.3336, 0.7712], ["O", 0.5369, 0.2573, 0.5021], ["Al", 0.4473, 0.48, 0.8219], ["N", 0.9301, 0.7171, 0.3404], ["O", 0.2264, 0.6065, 0.6151], ["O", 0.7123, 0.9867, 0.2537], ["N", 0.2824, 0.4718, 0.319], ["N", 0.498, 0.5042, 0.4826], ["Al", 0.1814, 0.3353, 0.7465], ["Al", 0.9201, 0.4377, 0.7482], ["Al", 0.5707, 0.8795, 0.6842], ["Al", 0.6695, 0.9551, 0.3656], ["N", 0.0328, 0.665, 0.2481], ["N", 0.9995, 0.4398, 0.3964], ["Al", 0.0219, 0.7275, 0.6716], ["Al", 0.2959, 0.042, 0.3909], ["O", 0.6324, 0.898, 0.4338], ["Al", 0.1937, 0.3081, 0.2773], ["N", 0.056, 0.0274, 0.824], ["Al", 0.3599, 0.5603, 0.474], ["Al", 0.6782, 0.4242, 0.2611], ["N", 0.694, 0.7844, 0.5502], ["N", 0.836, 0.4743, 0.8073], ["O", 0.1899, 0.8376, 0.6336], ["Al", 0.4495, 0.6065, 0.3541], ["O", 0.4582, 0.9381, 0.8042], ["N", 0.7905, 0.3497, 0.2526], ["Al", 0.2142, 0.1859, 0.8448], ["N", 0.8917, 0.6264, 0.6214], ["Al", 0.3212, 0.7863, 0.6392], ["Al", 0.7906, 0.1494, 0.5209], ["Al", 0.1022, 0.141, 0.6582], ["Al", 0.212, 0.597, 0.5455], ["N", 0.0162, 0.878, 0.5445], ["O", 0.7802, 0.8878, 0.3364], ["Al", 0.6606, 0.1913, 0.712], ["Al", 0.5323, 0.9033, 0.2701], ["N", 0.2383, 0.2113, 0.5072], ["N", 0.3029, 0.5117, 0.7096], ["N", 0.065, 0.2864, 0.6475], ["N", 0.6954, 0.0707, 0.6732], ["N", 0.0657, 0.4727, 0.8874], ["Al", 0.346, 0.7672, 0.3753], ["Al", 0.2316, 0.6288, 0.7293], ["N", 0.7624, 0.5522, 0.5153], ["Al", 0.8965, 0.7121, 0.2611], ["N", 0.2762, 0.9611, 0.5187], ["Al", 0.1234, 0.7789, 0.306], ["Al", 0.675, 0.5858, 0.4396], ["Al", 0.4394, 0.1939, 0.6431], ["Al", 0.9574, 0.8462, 0.8412], ["O", 0.4845, 0.1017, 0.5982], ["Al", 0.4123, 0.3015, 0.4689], ["Al", 0.1125, 0.7302, 0.7863], ["Al", 0.1283, 0.0462, 0.2812], ["N", 0.588, 0.5654, 0.3683], ["O", 0.8189, 0.4887, 0.9133], ["O", 0.9259, 0.9867, 0.6311], ["Al", 0.2491, 0.5913, 0.2768], ["Al", 0.1376, 0.4478, 0.829], ["Al", 0.4545, 0.2257, 0.8706], ["Al", 0.8063, 0.9374, 0.4553], ["Al", 0.966, 0.5603, 0.8742], ["O", 0.7903, 0.1995, 0.5863], ["O", 0.3662, 0.1876, 0.8093], ["N", 0.2762, 0.2032, 0.2535], ["N", 0.6559, 0.7851, 0.714], ["Al", 0.4058, 0.2594, 0.7466], ["N", 0.7109, 0.1387, 0.3552], ["N", 0.2181, 0.6403, 0.8024], ["Al", 0.8459, 0.8925, 0.6909], ["Al", 0.1853, 0.9505, 0.5842], ["H", 0.3354, 0.7666, 0.2067], ["H", 0.1391, 0.4372, 0.2003], ["H", 0.9651, 0.9189, 0.2104], ["H", 0.438, 0.7017, 0.21], ["H", 0.021, 0.3984, 0.9155], ["H", 0.607, 0.4938, 0.8943], ["H", 0.1455, 0.8126, 0.8735], ["H", 0.7908, 0.9857, 0.8593]]}, "definitions": "The barrier for holes is the channel's valence edge less the insulator's, and that for electrons is the insulator's conduction edge less the channel's. By our own rule, the glass's valence edge passes over one filled level for every 20 anions, which in oxides usually puts it 0.2 to 0.7 eV under the highest, and with nitrogen can put it further. Its conduction edge passes over up to as many empty levels that are spread over fewer than ten atoms.", "run_times": ["r²SCAN and HSE06 on the channel in our DFT code, 2 runs (3 to 12 atoms): 22 to 28 s each on 16 vCPUs (AMD EPYC, Intel Xeon).", "melt, quench and vibrations of the glass with PET-MAD, 6 runs (135 atoms): 2,981 to 3,969 s each on 4 vCPUs (AMD EPYC).", "r²SCAN relaxation of the glass in our DFT code, 6 runs (135 atoms): 101 to 313 s each on 16 vCPUs (AMD EPYC, Intel Xeon).", "levels of the glass in our DFT code, once with HSE06 and twice with dielectric-dependent PBE0, 6 runs (135 atoms): 125 to 267 s each on 16 vCPUs (AMD EPYC).", "melt and quench of the film with PET-MAD, 16 runs (163 atoms): 945 to 3,179 s each on 4 vCPUs (AMD EPYC, Intel Xeon).", "relaxation of the sheet on the film with PET-MAD and D3, 16 runs (199 atoms): 283 to 2,265 s each on 4 vCPUs (AMD EPYC, Intel Xeon).", "r²SCAN+rVV10 relaxation of the stack in our DFT code, 16 runs (199 atoms): 60 to 195 s each on 16 vCPUs (AMD EPYC, Intel Xeon)."]}